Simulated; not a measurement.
{"formula": "HoB6", "space_group": "Pm-3m", "property": "surface energy and work function", "of": {"face": "(1 0 0)", "termination": "half a plane of Ho, with B at 0.81 Å beneath it as cut"}, "method": {"name": "r²SCAN on a slab", "program": "our DFT code"}, "notes": ["The cut leaves half of one plane on each side, and a face that ends in a whole plane can have very different values.", "The cut breaks 72.2 Ho–B (2.99 Å) and 6.0 B–B (1.62 Å) bonds per nm², for the two new faces together.", "The slab is bare and stoichiometric. A learned potential (PET-OMat) chose its cut and starting positions, from which r²SCAN relaxed it, with its middle held.", "The remaining notes are on the crystal's structure and ground state.", "Ho is calculated as trivalent, with its 4f electrons held in the core, so their moment and levels are left out. Its PAW file is pslibrary's, regenerated with an added f projector that was set by agreement with VASP."], "caution": "Some of these results are doubtful; see the notes after them.", "structure": {"cell": {"a": 4.077}, "sites": [["Ho", "1a", 0, 0, 0], ["B", "6f", 0.1986, 0.5, 0.5]], "relaxed_in": "r²SCAN", "starting_structure": "a calculated one from the Materials Project", "slab": {"atoms": 56, "thickness_A": 16.3, "surface_cell": {"a": 4.08, "b": 8.15, "gamma": 90.0}}}, "values": {"surface_energy_J_per_m2": null, "work_function_eV": null}, "ground_state": {"method": "r²SCAN", "program": "our DFT code", "energy_above_hull_meV_per_atom": 40, "magnetic_order_without_4f_moments": "none"}, "notes_on_the_results": {"notes": ["More than 3.5 Å below the face, neighbouring atoms move 0.5 Å against each other as the slab relaxes, so it may no longer be a piece of this crystal. So its figures are unreliable, and none is given as a value."], "on_the_method": {"known_error": "None applies, since it gives no value."}}, "run_times": {"this_property": ["The learned potential PET-OMat, first guess at the structure, which DFT may not use (7 atoms): 9 s on 4 vCPUs (AMD EPYC).", "The learned potential PET-OMat, screening and relaxations of candidate slabs, 3 runs (at most 112 atoms): from 68 s (1 face) to 6.5 min (7 faces) on 16 vCPUs, summing to 9.3 min.", "Our DFT code, r²SCAN relaxation in a fixed cell, 3 runs (cell with vacuum): from 24 s (35 atoms, 49 k-points, 5 steps) to 44 s (56 atoms, 45 k-points, 7 steps) on 16 vCPUs (Intel Xeon), summing to 1.8 min.", "Our DFT code, r²SCAN single point, 5 runs: from 18 s (14 atoms, 1,568 k-points) to 47 s (56 atoms, 98 k-points, cell with vacuum) on 16 vCPUs (Intel Xeon), summing to 2.4 min.", "Our DFT code, r²SCAN single point (7 atoms, 2,800 k-points): 43 s on 4 vCPUs (Intel Xeon).", "Together these used 3.6 vCPU-hours.", "These runs were for 3 cuts of its faces together."]}}